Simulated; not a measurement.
{"formula": "Yb2(SeO4)3", "space_group": "P2_1/c", "property": "band gap", "method": {"name": "HSE06, without phonons or spin–orbit coupling", "program": "dft", "known_error": "We have no test on such magnets, and in our tests on 44 magnetic insulators of 3d metals HSE06 missed the measured gap by 0.7 eV on average."}, "notes": ["The least direct gap is taken within one spin.", "Spin–orbit coupling, which is left out, splits a partly filled f shell, and may change this gap markedly.", "Coordinates of k are in the reciprocal axes of the conventional cell.", "The remaining notes are on the crystal's structure and ground state.", "r²SCAN binds trivalent Yb too weakly, by about 0.6 eV for each Yb atom beyond its usual error, and divalent YbCl₂ by 0.4, in our tests against measurement. It also puts Yb's filled 4f levels too high, which narrows the gap of a compound of divalent Yb or closes it.", "r²SCAN can choose the wrong magnetic order, or give one to a crystal that really has none."], "caution": "The crystal's structure or ground state is in some doubt; see the notes after the results.", "structure": {"cell": {"a": 9.26, "b": 9.548, "c": 15.748, "beta": 124.87}, "sites": [["Yb", "4e", 0.1324, 0.0317, 0.3848], ["Yb", "4e", 0.3681, 0.0327, 0.1158], ["Se", "4e", 0.0389, 0.747, 0.5057], ["Se", "4e", 0.245, 0.124, 0.848], ["Se", "4e", 0.4663, 0.6184, 0.8568], ["O", "4e", 0.0169, 0.6282, 0.9281], ["O", "4e", 0.0296, 0.6895, 0.0992], ["O", "4e", 0.065, 0.031, 0.7775], ["O", "4e", 0.1203, 0.1348, 0.0637], ["O", "4e", 0.2017, 0.2087, 0.3254], ["O", "4e", 0.2283, 0.6693, 0.5551], ["O", "4e", 0.3337, 0.0906, 0.9704], ["O", "4e", 0.3362, 0.6052, 0.8958], ["O", "4e", 0.3305, 0.0803, 0.5486], ["O", "4e", 0.3846, 0.084, 0.8199], ["O", "4e", 0.3996, 0.5076, 0.7623], ["O", "4e", 0.4614, 0.7218, 0.3177]], "relaxed_in": "r²SCAN", "starting_structure": "a calculated one from the Materials Project"}, "values": {"band_gap_eV": 4.95, "gap_type": "indirect, but nearly direct", "valence_top_at": "Γ", "conduction_bottom_at": "zone-boundary point k = (0.5, 0.5, 0)", "least_direct_gap_eV": 4.96, "least_direct_gap_at": "Γ", "band_gap_with_spin_orbit_eV": null}, "ground_state": {"method": "r²SCAN", "program": "dft", "energy_above_hull_meV_per_atom": 0, "band_gap_eV": 0.97, "band_gap_with_spin_orbit_eV": 0.73, "magnetic_order": "ferromagnetic", "kind_of_order_is_decided_in_this_method": false}, "notes_on_the_results": {"notes": ["Both edges belong to the minority spin.", "HSE06 with spin–orbit coupling isn't set up here for magnets. The change that the coupling makes in r²SCAN would leave a gap of 4.71 eV, but what it does to this partly filled shell there needn't hold in HSE06.", "The remaining notes are on the crystal's structure and ground state.", "The magnetic order is undecided, since the lowest states are too close to rank with confidence.", "The ground state's band edges weren't searched for again with spin–orbit coupling, so its gap with that may be too wide."]}, "run_times": {"this_property": ["HSE06 single point with band energies (68 atoms, 4 k-points, bands at 3 k-points, spin-polarised): 90 min on 32 vCPUs (Intel Xeon)."]}}